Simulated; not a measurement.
{"formula": "KHSe3", "space_group": "P-1", "property": "band gap", "method": {"name": "HSE06, without phonons or spin–orbit coupling, but for the values that name the coupling", "program": "dft", "known_error": "In our tests on 150 semiconductors to which it gave 1 to 4 eV, HSE06 missed the measured gap by 0.3 eV on average, and was up to about 1 eV too narrow in ionic ones."}, "notes": ["HSE06's band edges were sought on its k-mesh, at points where the ground state's bands lie at or near their edges, and where its own levels pointed to a narrower gap. So a place that symmetry doesn't fix is usually taken from those bands, and is only rough.", "Coordinates of k are in the reciprocal axes of the conventional cell."], "caution": "The crystal's structure or ground state is in some doubt; see the notes after the results.", "values": {"band_gap_eV": 1.82, "gap_type": "indirect", "valence_top_at": "zone-boundary point k = (0, 0.5, 0)", "conduction_bottom_at": "near k = (−0.39, 0.26, 0.18)", "least_direct_gap_eV": 1.99, "least_direct_gap_at": "zone-boundary point k = (0, 0.5, 0)", "band_gap_with_spin_orbit_eV": 1.81}, "structure": {"cell": {"a": 6.426, "b": 6.313, "c": 6.686, "alpha": 89.27, "beta": 78.37, "gamma": 89.2}, "sites": [["K", "2i", 0.2089, 0.2053, -0.0148], ["H", "2i", 0.3069, 0.0327, 0.5287], ["Se", "2i", 0.1786, 0.8385, 0.5717], ["Se", "2i", 0.2846, 0.7037, 0.0915], ["Se", "2i", 0.4183, 0.6314, 0.7368]], "relaxed_in": "r²SCAN+rVV10", "starting_structure": "a calculated one from the Alexandria database"}, "ground_state": {"method": "r²SCAN+rVV10", "program": "dft", "energy_above_hull_meV_per_atom": 50, "band_gap_eV": 1.18, "magnetic_order": "none"}, "notes_on_the_results": {"notes": ["The gap with spin–orbit coupling is HSE06's, less the 0.01 eV that the coupling takes from the gap in r²SCAN on this structure.", "The remaining notes are on the crystal's structure and ground state.", "Started from a learned potential's guess instead, DFT relaxes the crystal into another form, with space group P-1 and 26.65 Å³ per atom, which is 5 meV per atom lower."]}, "run_times": {"this_property": ["HSE06 single point with band energies (10 atoms, 64 k-points, bands at 3 k-points): 14 s on 32 vCPUs (AMD EPYC).", "r²SCAN single point (10 atoms, 36 k-points): 5 s on 4 vCPUs (AMD EPYC).", "r²SCAN single point (10 atoms, 144 k-points): 10 s on 16 vCPUs (Intel Xeon).", "r²SCAN single point with band energies, 2 runs (10 atoms, 36 k-points): 14 s (bands at 150 k-points) and 17 s (bands at 98 k-points) on 16 vCPUs (Intel Xeon).", "r²SCAN single point with band energies, 2 runs (10 atoms, 36 k-points): 7 s (bands at 15 k-points) and 11 s (bands at 30 k-points) on 4 vCPUs (AMD EPYC).", "r²SCAN+SOC single point with band energies (10 atoms, 36 k-points, with a search for the band edges over many further k-points): 15 s on 16 vCPUs (Intel Xeon).", "Together these used 24 vCPU-minutes.", "Of these, the runs added for a study of the band edges with spin–orbit coupling (methods run: r²SCAN, r²SCAN+SOC) used 16 vCPU-minutes.", "A calculation may also rest on runs that weren't added for it."]}}